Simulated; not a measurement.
{"formula": "GdICl2", "space_group": "C2/m", "property": "effective masses", "method": {"name": "r²SCAN+rVV10 without spin–orbit coupling or phonons, as the bare bands' conductivity masses, averaged over each edge's carriers at 300 K", "program": "The DFT code and BoltzTraP2 26.3.1"}, "notes": ["The layers lie in the ab plane.", "A carrier's mass is the harmonic mean over directions.", "The distance to the next band is the least at one k-point, among the states within 0.1 eV of the edge.", "Spin–orbit coupling on its heavy atoms can change the masses markedly.", "The moments are held in their order, which a real crystal may have lost at 300 K. Another order, even of nearly the same energy, can halve or double a heavy mass.", "Values are capped at 50 mₑ. A heavier mass is only rough, and the interpolation's noise can make it far too light.", "Coordinates of k are in the reciprocal axes of the conventional cell.", "The remaining notes are on the crystal's structure and ground state.", "The gap of a halide in r²SCAN+rVV10 is typically 25 to 35% too narrow, by our tests.", "With spin–orbit coupling a gap in r²SCAN+rVV10 is usually too narrow, so it needn't be nearer the real one than the gap without.", "r²SCAN+rVV10 can choose the wrong magnetic order, or give one to a crystal that really has none."], "caution": "Some of these results are doubtful; see the notes after them.", "values": {"electron_mass_mₑ": "over 50", "electron_masses_by_direction_mₑ": {"along b": "over 50", "along a": "over 50", "normal to the ab plane": "over 50"}, "electron_mass_within_layers_mₑ": "over 50", "electron_density_of_states_mass_mₑ": 48, "effective_density_of_conduction_states_at_300_K_per_cm3": 8.4e+21, "conduction_bottom_at": "zone-boundary point k = (0, 1, 0.5)", "distance_to_the_next_conduction_band_of_its_spin_eV": 0.02, "hole_mass_mₑ": 4.9, "hole_masses_by_direction_mₑ": {"at 18° from [101]": 2.4, "at 14° from [10−1]": 7.7, "along b": 13}, "hole_mass_within_layers_mₑ": 8.0, "hole_density_of_states_mass_mₑ": 8.6, "effective_density_of_valence_states_at_300_K_per_cm3": 6.3e+20, "valence_top_at": "Γ", "distance_to_the_next_valence_band_of_its_spin_eV": 0.01}, "structure": {"cell": {"a": 6.818, "b": 13.077, "c": 6.456, "beta": 101.95}, "sites": [["Gd", "4g", 0, 0.168, 0], ["I", "4i", 0.2255, 0, 0.2804], ["Cl", "8j", 0.2755, 0.1896, 0.7638]], "relaxed_in": "r²SCAN+rVV10", "starting_structure": "a calculated one from the Open Quantum Materials Database"}, "ground_state": {"method": "r²SCAN+rVV10", "program": "dft", "energy_above_hull_meV_per_atom": 46, "magnetic_order": "antiferromagnetic"}, "notes_on_the_results": {"notes": ["Electrons, whose edge lies at the zone-boundary point k = (0, 1, 0.5): 320 mₑ along b, 450 along a and 1300 normal to the ab plane, with a harmonic mean of 490. Within the layers the mass runs from 320 mₑ along b to 450 along a, with a harmonic mean of 380. Their density-of-states mass, with all bands and valleys, is 48.2 mₑ. At the edge's own wavevector, the next band of its spin lies 0.06 eV higher. Among the states within 0.1 eV of the edge, that vertical distance falls to about 0.02 eV.", "HSE06 puts the conduction bottom at zone-boundary point k = (0, 1, 0), so the electrons' masses may differ from these.", "The conduction bottom is probably gadolinium's empty 4f level, as it chiefly was in 161 of the 162 similar crystals with such heavy electrons whose edges we analysed. The electrons' masses then depend strongly on where that level falls, and in one repeat a second code's was nearly three times as heavy."], "on_the_method": {"known_error": "We have no test on magnets or on bands as narrow as its electrons' and holes', whose masses depend strongly on the functional, and whose real carriers often hop as small polarons."}}, "run_times": {"this_property": ["r²SCAN+rVV10 single point with band energies, 6 runs (8 atoms, 135 k-points, spin-polarised): from 16 s (bands at 49 k-points) to 48 s (bands at 263 k-points) on 16 vCPUs (Intel Xeon), summing to 3.5 min.", "BoltzTraP2, band interpolation and Boltzmann transport (8 atoms, 22 bands, 631 irreducible k-points): 38 s on 4 vCPUs (Intel Xeon).", "Together these used 59 vCPU-minutes."]}}